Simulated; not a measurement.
{"formula": "Ba(BrO3)2·H2O", "space_group": "C2/c", "property": "band gap under pressure", "method": {"name": "r²SCAN, from cells of slightly less and more volume with the shape and atoms relaxed, at 0 K", "program": "dft", "known_error": "In our tests of r²SCAN on nine mostly stiff crystals without moments, the gap's dE/d ln V was on average 1.0 eV from the measured one and its dE/dP 7 meV per GPa, though a soft crystal's error per GPa can be many times that."}, "notes": ["The remaining notes are on the crystal's structure and ground state.", "The gap in r²SCAN is typically 20 to 30% too narrow, by our tests."], "structure": {"cell": {"a": 12.872, "b": 7.937, "c": 9.061, "beta": 131.64}, "sites": [["Ba", "4e", 0, 0.1404, 0.25], ["H", "8f", 0.0373, 0.2703, 0.8631], ["Br", "8f", 0.1909, 0.4716, 0.6916], ["O", "4e", 0, 0.8003, 0.25], ["O", "8f", 0.1011, 0.3485, 0.105], ["O", "8f", 0.1459, 0.0313, 0.6319], ["O", "8f", 0.189, 0.408, 0.5148]], "relaxed_in": "r²SCAN", "starting_structure": "a measured one from the Crystallography Open Database"}, "values": {"gap_slope_with_pressure_meV_per_GPa": -40.3, "gap_slope_with_log_volume_eV": 1.37, "least_direct_gap_slope_with_log_volume_eV": 1.36, "hydrostatic_bulk_modulus_GPa": 34.0}, "ground_state": {"method": "r²SCAN", "program": "dft", "energy_above_hull_meV_per_atom": 98, "band_gap_eV": 4.82, "magnetic_order": "none"}, "notes_on_the_results": {"notes": ["With 2% less and more volume (steps of 0.02 in ln V), and the shape and atoms relaxed, the pressure changes by +0.72 and −0.64 GPa, which is a bulk modulus of 34.0 GPa. Each 1% of volume changes a by 0.31%, b by 0.53% and c by 0.20%, and the angles too.", "The r²SCAN gap changes by −28 meV when squeezed and by +26 meV when stretched, so dE/d ln V is 1.37 eV and dE/dP is −40.3 meV per GPa.", "The least direct gap changes by −28 meV when squeezed and by +27 meV when stretched, so its dE/d ln V is 1.36 eV and its dE/dP is −39.9 meV per GPa."]}, "run_times": {"this_property": ["r²SCAN relaxation in a fixed cell, 7 runs (24 atoms, 108 k-points): from 11 s (2 steps) to 43 s (6 steps) on 16 vCPUs (AMD EPYC), summing to 3.2 min.", "r²SCAN single point with band energies, 3 runs (24 atoms, 3×3×3 k-mesh, bands at 49 k-points): 9 to 16 s each on 16 vCPUs (AMD EPYC), summing to 39 s.", "Together these used 62 vCPU-minutes."]}}